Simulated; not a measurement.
{"formula": "Sc4Ga3Sn", "space_group": "Pmm2", "property": "Bader charges", "method": {"name": "r²SCAN, with Bader's analysis of the density", "program": "our DFT code", "known_error": "In our tests on over 100 crystals, our DFT code's and VASP's mean charges of an element differed by 0.01 e in the median, and by about 0.3 e at most, in perchlorates, where our DFT code's match a calculation with all the electrons."}, "notes": ["Sites are numbered by element in the order of the structure's list, and are given only where an element's atoms differ by 0.05 e or more.", "A Bader charge is not an oxidation state: in a salt it's usually smaller, and in an alloy it also counts how the atoms share the space.", "Our own script averages the atoms' charges, and gives any maximum of the density on a bond between two like atoms of a non-metal or metalloid to those atoms.", "Electrons between the atoms, as in an electride, count as an atom's unless the density has a maximum there.", "The values leave out spin–orbit coupling."], "values": {"mean_charges_e": {"Sc": 1.48, "Ga": -1.46, "Sn": -1.57}, "charges_of_unlike_sites_e": {"Ga1": -1.5, "Ga2": -1.36, "Ga3": -1.51}, "mean_basin_volumes_Å3": {"Sc": 12.9, "Ga": 27.7, "Sn": 32.7}}, "structure": {"cell": {"a": 3.927, "b": 4.121, "c": 10.338}, "sites": [["Sc", "1a", 0, 0, 0], ["Sc", "1b", 0, 0.5, 0.4906], ["Sc", "1c", 0.5, 0, 0.7125], ["Sc", "1d", 0.5, 0.5, 0.2279], ["Ga", "1a", 0, 0, 0.2771], ["Ga", "1b", 0, 0.5, 0.7613], ["Ga", "1c", 0.5, 0, 0.4365], ["Sn", "1d", 0.5, 0.5, 0.9406]], "relaxed_in": "r²SCAN", "starting_structure": "a calculated one from the Alexandria database"}, "ground_state": {"method": "r²SCAN", "program": "our DFT code", "energy_above_hull_meV_per_atom": 27, "magnetic_order": "none"}, "run_times": {"this_property": ["Our DFT code, r²SCAN single point with Bader charges (8 atoms, 528 k-points): 37 s on 4 vCPUs (AMD EPYC)."]}}